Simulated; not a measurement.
{"formula": "MoRu", "space_group": "C2/m", "property": "Bader charges", "method": {"name": "r²SCAN, with Bader's analysis of the density", "program": "our DFT code", "known_error": "In our tests on over 100 crystals, our DFT code's and VASP's mean charges of an element differed by 0.01 e in the median, and by about 0.3 e at most, in perchlorates, where our DFT code's match a calculation with all the electrons."}, "notes": ["A Bader charge is not an oxidation state: in a salt it's usually smaller, and in an alloy it also counts how the atoms share the space.", "Our own script averages the atoms' charges, and gives any maximum of the density on a bond between two like atoms of a non-metal or metalloid to those atoms.", "Electrons between the atoms, as in an electride, count as an atom's unless the density has a maximum there."], "structure": {"cell": {"a": 10.087, "b": 2.747, "c": 4.757, "beta": 117.86}, "sites": [["Mo", "4i", 0.1141, 0, 0.2798], ["Ru", "4i", 0.3686, 0, 0.2053]], "relaxed_in": "r²SCAN", "starting_structure": "a calculated one from the Alexandria database"}, "values": {"mean_charges_e": {"Mo": 0.51, "Ru": -0.51}, "mean_basin_volumes_Å3": {"Mo": 13.8, "Ru": 15.3}}, "ground_state": {"method": "r²SCAN", "program": "our DFT code", "energy_above_hull_meV_per_atom": 93, "magnetic_order": "none"}, "run_times": {"this_property": ["Our DFT code, r²SCAN single point with Bader charges (4 atoms, 3,645 k-points): 26 s on 16 vCPUs (Intel Xeon)."]}}